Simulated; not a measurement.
{"formula": "NaAgMoO4", "space_group": "Pnma", "property": "dielectric response", "method": {"name": "r²SCAN perturbation theory, at 0 K", "program": "dft", "known_error": "In our tests against measurements, in r²SCAN, electronic permittivities under 5, in transition metals' compounds, were typically 10% off (4 crystals), and static ones under 20 were 4% off (85, mostly measured at room temperature)."}, "notes": ["The indices and the reflectance, at normal incidence, hold well below the gap and above the vibrations, and the polarisability is by Clausius and Mossotti's relation. A single permittivity is a mean over directions, and the single index and the reflectance follow from the mean electronic permittivity. The principal indices are listed lowest first, and the birefringence is their spread.", "Tensors have x along a and y in the plane of a and b, and a Born tensor is that of the atom at its site's listed position, with a row for each direction of the field. An element's sites are numbered in the structure's order.", "The listed frequencies are harmonic, at Γ and transverse, with each degenerate set given once. Stability away from Γ wasn't calculated.", "The remaining notes are on the crystal's structure and ground state.", "r²SCAN puts Cu's and Ag's filled d levels too high, so such a compound's gap is typically 0.8 to 1.5 eV too narrow, and can close."], "structure": {"cell": {"a": 10.315, "b": 7.08, "c": 5.582}, "sites": [["Na", "4a", 0, 0, 0], ["Ag", "4c", 0.1355, 0.25, 0.4987], ["Mo", "4c", 0.3165, 0.25, 0.0143], ["O", "4c", 0.1458, 0.25, 0.0706], ["O", "4c", 0.3561, 0.25, 0.7057], ["O", "8d", 0.1163, 0.5471, 0.6515]], "relaxed_in": "r²SCAN", "starting_structure": "a calculated one from the Open Quantum Materials Database"}, "values": {"static_permittivity": 8.2, "electronic_permittivity": 3.59, "ionic_permittivity": 4.61, "refractive_index": 1.89, "principal_refractive_indices": [1.833, 1.857, 1.99], "birefringence": 0.157, "reflectance_below_the_gap": 0.096, "electronic_polarisability_Å3_per_formula_unit": 11.3, "static_permittivity_tensor": [[9.03, 0, 0], [0, 7.72, 0], [0, 0, 7.85]], "electronic_permittivity_tensor": [[3.36, 0, 0], [0, 3.96, 0], [0, 0, 3.45]], "born_charges_e": [{"site": "Na", "mean": 1.26, "tensor": [[1.38, 0.21, -0.01], [-0.1, 1.07, 0.17], [0.07, -0.22, 1.32]]}, {"site": "Ag", "mean": 1.24, "tensor": [[0.98, 0, 0.04], [0, 1.48, 0], [0.29, 0, 1.26]]}, {"site": "Mo", "mean": 3.93, "tensor": [[3.77, 0, 0], [0, 4.32, 0], [-0.48, 0, 3.72]]}, {"site": "O1", "mean": -1.56, "tensor": [[-2.58, 0, 0.46], [0, -0.78, 0], [0.64, 0, -1.32]]}, {"site": "O2", "mean": -1.56, "tensor": [[-1.11, 0, 0.17], [0, -0.75, 0], [0.25, 0, -2.84]]}, {"site": "O3", "mean": -1.65, "tensor": [[-1.22, -0.48, 0.25], [-0.78, -2.67, 0.8], [0.2, 0.52, -1.07]]}], "infrared_active_frequencies_cm-1": [45, 54, 57, 77, 78, 79, 93, 99, 127, 129, 132, 155, 174, 199, 209, 222, 225, 239, 245, 260, 297, 321, 321, 322, 338, 343, 387, 392, 795, 802, 809, 816, 834, 893, 897], "permittivity_that_each_adds": [0.08, 0.22, 0.45, 0.03, 0.17, 0.14, 0.59, 0.21, 0.45, 0.01, 0.48, 0.03, 0.0, 0.12, 0.1, 0.0, 0.12, 0.11, 0.12, 0.0, 0.13, 0.0, 0.17, 0.03, 0.01, 0.11, 0.02, 0.02, 0.01, 0.15, 0.3, 0.18, 0.02, 0.0, 0.01], "other_optical_frequencies_cm-1": [27, 33, 42, 43, 54, 61, 67, 78, 89, 101, 103, 114, 114, 115, 120, 129, 162, 168, 171, 184, 193, 222, 228, 239, 244, 292, 311, 319, 322, 327, 329, 332, 337, 339, 353, 360, 382, 787, 804, 821, 824, 834, 846, 862, 893, 901], "highest_polar_longitudinal_frequency_cm-1": 904}, "measured": ["Measured on NaAgMoO4 (Fd-3m): static permittivity 7.9 (ceramic, microwave frequency).", "Measured on NaAgMoO4 (spinel-like, Fd-3m): static permittivity 7.9 (ceramic, microwave frequency, sintered at 400 °C)."], "ground_state": {"method": "r²SCAN", "program": "dft", "energy_above_hull_meV_per_atom": 3, "magnetic_order": "none"}, "notes_on_the_results": {"notes": ["Of the 4.61 that the ions add to the mean permittivity, 0.59 comes from the vibration at 93 cm⁻¹ (kinetic energy 56% Na, 22% O, 12% Ag and 10% Mo), 0.48 from that at 132 cm⁻¹ (82% Na) and 0.45 from that at 127 cm⁻¹ (84% Na). The lowest vibration that adds 0.1 or more is at 54 cm⁻¹ (41% Mo, 34% O and 21% Ag), and adds 0.22. The polar vibrations' mean frequency, weighted by what each adds and taken over inverse squares, is 102 cm⁻¹. That leaves out those under 54 cm⁻¹, which together add only 0.08.", "The lowest optical vibration's kinetic energy is 53% Ag, 26% Mo and 21% O, and the highest one's 93% O.", "The structure's symmetry forbids piezoelectricity."]}, "run_times": {"this_property": ["r²SCAN DFPT Γ-point phonons, permittivity and Born charges with their ground state (28 atoms, 36 k-points, further k-points of its own for the field's response): 2.6 min on 16 vCPUs (Intel Xeon)."]}}